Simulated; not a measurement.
{"formula": "La2MgNiBi", "space_group": "P4/mmm", "property": "orbital make-up of the electronic states", "method": {"name": "r²SCAN+rVV10, with Löwdin's projections of the states", "program": "our DFT code", "known_error": "In our tests on 61 crystals, our DFT code and VASP agreed within 0.05 eV on a centre and 1 point on a share nine times in ten, but another choice of orbitals often changes a share by 10 to 60% of itself, and typically moves a centre by 0.1 eV, or by 0.3 for an early metal's d and 0.7 for a metal's p."}, "notes": ["Our DFT code projects the states on free atoms' orbitals, made orthogonal by Löwdin's method, and our own script averages over energy, so counts and shares are approximate.", "A shell's centre is the mean energy of the middle 80% of its filled states, over all its element's atoms, and its marks are the means around their 10% and 90% points. Its count includes its share of the bonds, so a formally empty shell has one too.", "Energies are from the Fermi level, and states are counted down to −12 eV, or −17 for La 5d, Bi 6s and Bi 6p. A shell may have gaps between its marks, so its centre is a mean and needn't be a level. Weight in a distant band can pull a mark far out, and the centre too.", "Densities of states are of both spins, and are converged to about 5%, except beside narrow peaks and in dips. Those at the Fermi level are averaged over about 0.1 eV, so beside a steep edge they take in its tail.", "The rest of the states lies in shells that aren't named, such as most elements' outer s, or in no orbital, as between the atoms. Most metals' empty p shells aren't projected on, so their neighbours' counts and shares take in part of that weight.", "The d shell of La is wide enough to take in part of the neighbours' states, so its weight in the filled states and at the Fermi level can be too high.", "The f shell of La is empty in the free atom, so its count is mixed in from other states, and its weight in the filled states and at the Fermi level depends much on the projection.", "These states are calculated without spin–orbit coupling, which would split Bi 6p."], "values": {"filled_shells": {"La 5d": {"electrons_per_atom": 2.4, "centre_eV": -2.21, "lower_mark_eV": -4.4, "upper_mark_eV": -0.3}, "La 4f": {"electrons_per_atom": 0.2, "centre_eV": -1.6, "lower_mark_eV": -3.0, "upper_mark_eV": -0.2}, "Ni 3d": {"electrons_per_atom": 8.8, "centre_eV": -2.71, "lower_mark_eV": -3.2, "upper_mark_eV": -2.0}, "Bi 6s": {"electrons_per_atom": 1.7, "centre_eV": -10.64, "lower_mark_eV": -10.8, "upper_mark_eV": -10.2}, "Bi 6p": {"electrons_per_atom": 3.9, "centre_eV": -2.19, "lower_mark_eV": -3.4, "upper_mark_eV": -1.0}}, "states_at_the_fermi_level_per_eV_per_atom": 0.5, "mean_states_per_eV_per_atom_in_ranges_from_the_fermi_level": {"−1.5 to 0 eV": 0.43, "−0.3 to 0 eV": 0.54, "0 to 0.3 eV": 0.49, "0 to 1.5 eV": 0.66}, "shares_at_the_fermi_level_percent": {"La 5d": 61, "La 4f": 7, "Ni 3d": 5, "Bi 6p": 4, "the rest": 22}, "states_at_the_fermi_level_per_eV_per_atom_of_its_element": {"La 5d": 0.76, "La 4f": 0.094, "Ni 3d": 0.13, "Bi 6s": 0.006, "Bi 6p": 0.1}}, "structure": {"cell": {"a": 5.29, "c": 4.937}, "sites": [["La", "2e", 0, 0.5, 0.5], ["Mg", "1a", 0, 0, 0], ["Ni", "1b", 0, 0, 0.5], ["Bi", "1c", 0.5, 0.5, 0]], "relaxed_in": "r²SCAN+rVV10", "starting_structure": "a calculated one from the Alexandria database"}, "ground_state": {"method": "r²SCAN+rVV10", "program": "our DFT code", "energy_above_hull_meV_per_atom": 81, "magnetic_order": "none"}, "notes_on_the_results": {"notes": ["Within 1.5 eV of the Fermi level the density of states, per eV and atom and averaged over about 0.1 eV, is highest (1.22) at the upper end of that range. Within 1.5 eV of the Fermi level it is lowest (0.24) at −1.05 eV."]}, "run_times": {"this_property": ["Our DFT code, r²SCAN+rVV10 single point with density of states (5 atoms, 7×7×7 k-mesh, 13×13×13 k-mesh for the density of states): 46 s on 4 vCPUs (Intel Xeon)."]}}